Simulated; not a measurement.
{"formula": "EuMgCd", "space_group": "P-62m", "property": "relaxed structure and formation energy", "method": {"name": "r²SCAN", "program": "dft", "known_error": "On alloys and other crystals with few anions or none in our tests, it missed measured formation enthalpies by 0.05 eV per atom and volumes by 1.5% on average. Its competing phases and elements may have used any of our builds. Put on one zero, their energies agreed within 0.13 meV per atom in nine of ten, but about one magnetic run in fifty ended in another state."}, "notes": ["A learned potential took the relaxation's first steps, and DFT finished it. No distortion of lower symmetry was looked for, except any that an order of spins or orbitals brings, so the crystal may be unstable against one.", "The hull is built from a list of measured and predicted phases of these elements, in the same method. Most of those were relaxed by a learned potential and then loosely by DFT, which in a few left the potential's cell as it was.", "The states at the Fermi level are averaged over about 0.1 eV.", "A label such as Cd1 counts that element's sites, in the structure's order.", "r²SCAN puts Eu's filled 4f levels too high, which narrows the gap of a compound of divalent Eu or closes it, and its volume can be 5% too small.", "r²SCAN can choose the wrong magnetic order in a metal."], "values": {"formation_energy_eV_per_atom": -0.271, "energy_above_hull_meV_per_atom": 6, "cohesive_energy_eV_per_atom": 1.93, "band_gap_eV": 0.0, "states_at_fermi_level_per_eV_per_atom": 0.89, "unenhanced_sommerfeld_coefficient_mJ_per_K2_per_mol_of_atoms": 2.09, "density_g_per_cm3": 5.67, "volume_Å3_per_atom": 28.17, "magnetic_order": "ferromagnetic", "kind_of_order_is_decided_in_this_method": true, "net_moment_μB_per_formula_unit": 7.79, "dimensions_of_bonding": 3, "is_polar": false, "nearest_neighbours_Å": {"Mg–Cd": 3.03, "Eu–Cd": 3.28}, "neighbours": {"Eu": "5 Cd (1 at 3.28 and 4 at 3.36 Å), 6 Mg (2 at 3.60 and 4 at 3.74 Å) and 4 Eu at 4.03 Å", "Mg": "4 Cd (2 at 3.03 and 2 at 3.05 Å), 2 Mg at 3.17 Å and 6 Eu (2 at 3.60 and 4 at 3.74 Å)", "Cd1": "6 Mg at 3.03 Å and 3 Eu at 3.28 Å", "Cd2": "3 Mg at 3.05 Å and 6 Eu at 3.36 Å"}, "lowest_mixture_of_other_formulas": [{"formula": "Eu2Mg3Cd", "space_group": "P6_3/mmc", "share_of_atoms": 0.5, "formation_energy_eV_per_atom": -0.214, "structure_is_by_analogy": true}, {"formula": "EuMgCd2", "space_group": "Fm-3m", "share_of_atoms": 0.333, "formation_energy_eV_per_atom": -0.312, "structure_is_from": "the Materials Project"}, {"formula": "EuCd", "space_group": "Pm-3m", "share_of_atoms": 0.167, "formation_energy_eV_per_atom": -0.394, "structure_is_from": "the Materials Project"}], "energy_above_that_mixture_meV_per_atom": 6}, "structure": {"cell": {"a": 7.782, "c": 4.833}, "sites": [["Eu", "3f", 0.4216, 0, 0], ["Mg", "3g", 0.7651, 0, 0.5], ["Cd", "1a", 0, 0, 0], ["Cd", "2d", "1/3", "2/3", 0.5]], "relaxed_in": "r²SCAN", "before_relaxation": {"source": "a calculated one from the Alexandria database", "space_group": "P-62m", "cell": {"a": 7.945, "c": 4.716}, "sites": [["Eu", "3f", 0.419, 0, 0], ["Mg", "3g", 0.7618, 0, 0.5], ["Cd", "1a", 0, 0, 0], ["Cd", "2d", "1/3", "2/3", 0.5]]}}, "notes_on_the_results": {"notes": ["The formation energy is relative to distorted bcc Eu (antiferromagnetic in r²SCAN), hcp Mg and hcp Cd.", "Another structure of this formula, one built by analogy with a form of CaMgCd, in space group Amm2, lies 3 meV per atom below the crystal, which counts as a tie, and its volume is about 4% smaller."]}, "run_times": {"relaxation_and_ground_state": ["The learned potential PET-OMat, first guess at the structure, which DFT may not use (9 atoms): 5 s on 4 vCPUs (AMD EPYC).", "r²SCAN single point, 6 runs (spin-polarised): from 21 s (9 atoms, 45 k-points) to 77 s (9 atoms, 480 k-points) on 4 vCPUs (Intel Xeon), summing to 5.7 min.", "r²SCAN single point, 9 runs (spin-polarised): from 21 s (18 atoms, 100 k-points, light settings) to 1.9 min (18 atoms, 240 k-points) on 16 vCPUs (Intel Xeon), summing to 7.4 min.", "r²SCAN relaxation, 3 runs (spin-polarised): from 69 s (9 atoms, 200 k-points, 6 steps) to 2.3 min (18 atoms, 72 k-points, 8 steps) on 16 vCPUs (Intel Xeon), summing to 5.0 min.", "r²SCAN single point with band energies (9 atoms, 480 k-points, bands at 108 k-points, spin-polarised): 45 s on 16 vCPUs (Intel Xeon).", "Together these used 3.9 vCPU-hours."]}}